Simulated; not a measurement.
{"property": "core-level binding energies and their shifts (XPS)", "surface": "bare monoclinic ZrO₂(-111)", "species": "SiMe3Cl (chlorotrimethylsilane), adsorbed whole. Its Cl is bonded to 1 Zr of the surface.", "structure_from": "r²SCAN+rVV10 in our DFT code relaxed it, after a search with a learned potential. It's the lowest structure found in which the adsorbate stays whole, but the search also met a lower product of a reaction. In that functional it lies at -0.84 eV from the clean slab and the free adsorbate.", "series": ["Core levels after adsorption of trimethylsilyl compounds, Me3SiX, on bare monoclinic ZrO₂(-111), changing the group X", "Core levels after adsorption of the methylchlorosilanes on bare monoclinic ZrO₂(-111), changing the number of Cl", "Core levels after adsorption of SiMe3Cl on bare oxides, changing the oxide", "Core levels after adsorption of SiMe3Cl on monoclinic ZrO₂(-111), changing how the surface is ended"], "slab": "The slab was cut from the bulk crystal, with 3 trilayers, of which the lowest is held. Its back is bare and relaxed. Here its cell has 72 O, 36 Zr, Si, 3 C, 9 H and Cl in all, on 1.33 nm², which makes 0.75 of the added species per nm².", "definition": "A binding energy is the energy that takes one electron out of that atom's core shell, with the other electrons relaxed and the nuclei held, as in the main line of an X-ray photoelectron spectrum (XPS). It counts from the clean face's vacuum level, with the substrate's own lines held where they are on the clean face, as spectra are aligned in practice. A measured spectrum counts from the sample's Fermi level, and so lies several eV lower, so it's the distances between the lines here, the substrate's included, that compare with one. A shift is this line less the other, so that a positive one is a higher binding energy. Its initial-state part is the change in the depth of the shell's Kohn–Sham level without a hole, and its final-state part is the rest, which is negative where the hole is better screened. Satellites, multiplets and vibrations are left out.", "method": "Plane-wave PAW DFT in VASP 6.6.1, in r²SCAN, HSE06 and PBEsol, all on that one structure, with a cutoff of 450 eV, real-space projectors, Gaussian smearing of 0.05 eV, the Γ point, and the Coulomb kernel cut off across the vacuum. The PAW files are O, Zr_sv, Si_GW, C, H and Cl_GW. Each energy is the difference of two self-consistent total energies, with and without the hole (ΔSCF). The hole is spherical and has no spin, and the rest of the core is frozen. The runs have no spin. The electron leaves the slab. Our own classical correction turns the thin slab, with a hole in every cell, into a thick solid with one hole. It treats the hole as a charge in a layered dielectric (after Komsa and Pasquarello, Phys. Rev. Lett. 110, 095505, 2013), whose permittivity is the slab's own answer to a field in r²SCAN. With a hole the bands' fillings are held, with few or no empty bands, so VASP's warnings of too few bands and of their order are expected. The energy is minimised until a step gains under 3 meV, or for at most 16 steps (twice, if those still gain over 30), in PBEsol from the ground state's orbitals, and then in each other functional from the last one's. That aims at the state which grows out of the ground state, though where the hole pulls an empty level down, electrons can drift into it. Charges are Bader's, from critic2, and count the hole's own. They're only a rough guide to a shift, since a hole makes its atom's basin swell, and the border between two atoms of one element moves easily. So a species' gain of Bader electrons overstates what the hole draws from the slab, most of all where its atom is bonded to the surface. A bond here is a distance within about 0.4 Å of the sum of two covalent radii.", "scale": "The calculation gives only differences, so each functional is made to match one measured line of each element, which no shift depends on: Si 2p3/2 at 107.1 eV in SiH4 gas (our estimate from the 107.3 eV that Ozaki et al., 2016 give for Si 2p, which we take for the doublet's centre); Cl 2p3/2 at 207.39 eV in HCl gas (as given by Beach, 1985); C 1s at 290.84 eV in CH4 gas (as given by Wang and Chong, 2025); Zr 3d5/2 at 178.8 eV from the Fermi level in zirconium (as given by the X-Ray Data Booklet), with HSE06 made to match r²SCAN on ZrCl4 gas instead; O 1s at 539.9 eV in H2O gas (as given by Ozaki et al., 2016). ", "known_errors": "Our lab check was on OH, water and small molecules on oxides, half of them on TiO₂. r²SCAN missed 14 measured shifts between two lines of one element in one sample by 0.30 eV on average, or 11% of their mean size (HSE06 by 0.31 eV and PBEsol by 0.29 eV), and by 1.1 at most, and had the right sign in 14 of the 14 of 0.2 eV or more. It missed 4 distances between lines of unlike elements by 0.34 eV on average, or 0.16% (HSE06 by 0.26 eV and PBEsol by 0.53 eV), and by 0.5 at most. That met our own marks. It had no case like this one, with such a species on this sort of substrate, so these values' errors may be larger. A transition metal's own line in a compound is less sure: r²SCAN missed 6 measured shifts of Ti, Cr, Fe and Co between gases by 0.45 eV on average, or 18% (HSE06 by 0.30 eV). The scale of Zr is set in a metallic crystal, and carries over to other materials less well. On such scales r²SCAN's binding energies of gases were off from measurements by -0.1 to +0.1 eV for Sn, -1.2 to -0.3 eV for Ti, -1.1 to -0.3 eV for Cr, +0.3 to +0.4 eV for Fe and +0.2 to +0.9 eV for Co (at most 0.3%), and no other element was tested. A distance between such a line and another element's has that error too, and shifts between like compounds should be surer. On the molecules by which we chose the PAW files, r²SCAN's shifts differed on average from those of all-electron PySCF, whose whole core relaxes, by 0.18 eV for Si (7%; 6 molecules; 0.11 eV in the final-state part alone), 0.09 eV for Cl (3%; 7 molecules; 0.03 eV in the final-state part alone), 0.05 eV for C (1%; 10 molecules; 0.03 eV in the final-state part alone), 0.05 eV for Zr (2%; 4 molecules; 0.05 eV in the final-state part alone) and 0.03 eV for O (2%; 8 molecules; 0.05 eV in the final-state part alone). In tests on a few insulators and semiconductors, a line moved by 0.03 eV on average and 0.16 at most with the holes twice as far apart, at the same coverage (21 holes, in PBEsol); by 0.03 eV on average and 0.10 at most with a thicker slab (9 holes, in PBEsol); by 0.01 eV on average and 0.08 at most with a finer k-mesh (15 holes, in PBEsol); by 0.03 eV on average and 0.13 at most with a cutoff of 600 eV and exact projectors (9 holes, in r²SCAN). Between our thin slabs of one compound, the distance of the substrate's own lines from each other varies by up to about 0.4 eV (0.7 in SrTiO₃). No shift of a surface species from a free molecule was checked against measurements, and such a one also has the error of the face's vacuum level. The lines are for this coverage, and include the field of the species in the other cells. In three PBEsol tests outside metals, a quarter of the coverage moved a line by 0.14 to 0.37 eV, or 14 to 27% of the species' change to the vacuum level. A line also depends on its structure: bonds 0.02 Å shorter moved one molecule's Hf 4f by 0.22 eV.", "substrate": {"about": "Its own lines are of a hole on one atom near the clean slab's middle, which is only 4 Å under its outermost atoms, moved by their initial-state shifts to the mean of that element's atoms there.", "binding_energy_eV": {"Zr 3d5/2": {"r²SCAN": 186.73, "HSE06": 186.76, "PBEsol": 186.43}, "O 1s": {"r²SCAN": 535.15, "HSE06": 535.18, "PBEsol": 535.34}}, "standard_deviation_of_those_atoms'_levels_in_r²SCAN_eV": {"Zr": 0.09, "O": 0.29}, "electronic_permittivity_in_the_slab's_middle_in_r²SCAN": 4.9, "change_of_the_vacuum_level_from_the_clean_face's_in_r²SCAN_eV": -0.79}, "lines": [{"line": "Si 2p3/2", "atom": "Si1", "which_is": "Si in SiMe3Cl, bonded to 3 C and Cl", "atoms_like_it_with_itself": 1, "bond_lengths_ang": {"C": [1.85, 1.85, 1.86], "Cl": [2.13]}, "height_over_the_clean_face's_outermost_heavy_atom_ang": 2.8, "binding_energy_eV": {"r²SCAN": 106.77, "HSE06": 106.85, "PBEsol": 106.7}, "shifts": [{"from": "free SiMe3Cl's Si bonded to 3 C and Cl", "eV": {"r²SCAN": -0.14, "HSE06": -0.1, "PBEsol": -0.2}, "initial-state_part_in_r²SCAN_eV": 0.95, "final-state_part_in_r²SCAN_eV": -1.09}], "in_r²SCAN": {"bader_charge_without_and_with_the_hole_e": [2.79, 1.85], "species'_gain_of_bader_electrons_with_the_hole": 0.12, "correction_for_the_hole's_images_already_included_eV": 2.83}}, {"line": "Cl 2p3/2", "atom": "Cl2", "which_is": "Cl in SiMe3Cl, bonded to Si, and to Zr of the surface", "atoms_like_it_with_itself": 1, "bond_lengths_ang": {"Si": [2.13], "surface Zr": [2.99]}, "height_over_the_clean_face's_outermost_heavy_atom_ang": 1.5, "binding_energy_eV": {"r²SCAN": 205.31, "HSE06": 205.31, "PBEsol": 205.24}, "shifts": [{"from": "free SiMe3Cl's Cl bonded to Si", "eV": {"r²SCAN": -0.01, "HSE06": 0.01, "PBEsol": -0.08}, "initial-state_part_in_r²SCAN_eV": 1.38, "final-state_part_in_r²SCAN_eV": -1.39}], "in_r²SCAN": {"bader_charge_without_and_with_the_hole_e": [-0.78, -0.03], "species'_gain_of_bader_electrons_with_the_hole": 0.11, "correction_for_the_hole's_images_already_included_eV": 2.67}}, {"line": "C 1s", "atom": "C3", "which_is": "C in SiMe3Cl, bonded to 3 H and Si", "atoms_like_it_with_itself": 3, "bond_lengths_ang": {"H": [1.09, 1.09, 1.09], "Si": [1.86]}, "height_over_the_clean_face's_outermost_heavy_atom_ang": 4.3, "binding_energy_eV": {"r²SCAN": 290.16, "HSE06": 290.2, "PBEsol": 290.16}, "shifts": [{"from": "free SiMe3Cl's C bonded to 3 H and Si", "eV": {"r²SCAN": 0.01, "HSE06": 0.04, "PBEsol": -0.04}, "initial-state_part_in_r²SCAN_eV": 0.85, "final-state_part_in_r²SCAN_eV": -0.84}], "in_r²SCAN": {"bader_charge_without_and_with_the_hole_e": [-0.72, -1.39], "species'_gain_of_bader_electrons_with_the_hole": 0.08, "range_of_the_like_atoms'_initial-state_shifts_from_this_one_eV": [-0.26, 0.04], "correction_for_the_hole's_images_already_included_eV": 3.04}}, {"line": "Zr 3d5/2", "atom": "Zr4", "which_is": "surface Zr bonded to 6 O, and to Cl of the species", "atoms_like_it_with_itself": 1, "bond_lengths_ang": {"O": [2.06, 2.12, 2.13, 2.14, 2.15, 2.18], "species Cl": [2.99]}, "height_over_the_clean_face's_outermost_heavy_atom_ang": -1.4, "binding_energy_eV": {"r²SCAN": 186.84, "HSE06": 186.89, "PBEsol": 186.51}, "shifts": [{"from": "the substrate's own line", "eV": {"r²SCAN": 0.11, "HSE06": 0.13, "PBEsol": 0.09}, "initial-state_part_in_r²SCAN_eV": 0.08, "final-state_part_in_r²SCAN_eV": 0.03}], "in_r²SCAN": {"bader_charge_without_and_with_the_hole_e": [2.63, 2.66], "correction_for_the_hole's_images_already_included_eV": 2.24}}], "agreement_of_the_functionals": {"shifts_whose_sign_they_agree_on": 1, "shifts_whose_sign_they_disagree_on": 0, "other_shifts_within_0.1_eV_of_zero_in_one_or_more": 3, "their_mean_span": "0.08 eV, where the shifts are nearly zero"}, "clean_face's_top_atoms'_binding_energies_in_r²SCAN_eV": ["Zr bonded to 6 O, 1.4 Å deep: 186.75", "Zr bonded to 7 O, 1.4 Å deep: 186.50"], "structure": {"about": "In Å, with z along the outward normal. The atoms with lines are numbered, and the rest of the species and the slab's nearest atoms follow.", "cell_ang": [[11.97, 0.0, 0.0], [-4.981, 11.115, 0.0], [0.0, 0.0, 24.0]], "atoms": ["Si1 0.00 0.00 0.00", "Cl2 1.41 -0.90 -1.31", "C3 -0.05 -1.13 1.47", "Zr4 0.97 -1.59 -4.19", "C -1.60 0.02 -0.94", "H -1.51 0.79 -1.72", "H -1.81 -0.97 -1.34", "H -2.44 0.31 -0.31", "C 0.65 1.69 0.37", "H -0.03 2.21 1.06", "H 1.63 1.65 0.83", "H 0.70 2.27 -0.56", "H 0.93 -1.20 1.95", "H -0.76 -0.75 2.21", "H -0.36 -2.13 1.18", "O -0.97 -2.12 -3.71", "O 2.18 -0.02 -4.92", "O 1.37 -3.61 -4.74", "O 0.57 -1.68 -6.29", "O 2.93 -2.05 -3.44", "O -0.22 0.23 -4.07", "O -2.83 1.74 -3.35", "O -0.10 2.66 -2.79", "Zr -2.22 -0.36 -3.96", "O -3.42 -1.92 -3.24", "Zr 1.72 -3.53 -6.84", "Zr 1.89 -0.06 -7.08", "Zr -1.60 3.61 -3.71", "Zr 1.03 1.88 -4.24", "Zr 4.07 -0.11 -3.70", "O 3.01 -1.94 -6.99", "O 2.90 1.81 -3.24", "Zr 3.45 -4.07 -3.97"]}, "run_times": ["the ground state of a slab in VASP, in PBEsol and then r²SCAN and then HSE06, with its answer to a field (122 atoms): 3,124 s on 16 vCPUs (Intel Xeon).", "a core hole of a slab in VASP, in PBEsol and then r²SCAN and then HSE06, 4 runs (122 atoms): 1,650 to 3,211 s each on 16 vCPUs (AMD EPYC, Intel Xeon)."]}